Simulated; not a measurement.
{"subject": "Diffusion of one Re adatom on bare InP(110)", "series": ["Adatoms on bare InP(110), in which the adatom changes", "Re adatoms on bare faces of compounds and semiconductors, in which the substrate changes"], "substrate": "The cell has In₃₀P₃₀ and one adatom, in 12.49 × 11.77 Å at 90°, and is 24.3 Å high. The slab was cut from the bulk crystal, with 5 atomic layers and a bare, relaxed back. The lowest 2 are held. Its lattice constants are r²SCAN+rVV10's. The clean slab was relaxed in each semilocal method, also from one random shake, which found nothing lower by over 0.02 eV.", "method": {"r²SCAN+rVV10": "Plane-wave PAW in the DFT code, with a cutoff of 450 eV (the middle of a smooth one), 2 × 2 k-points shifted off Γ, Gaussian smearing of 0.01 eV extrapolated to zero, and a dipole correction. Spin is collinear, with a free moment. Each site and saddle is converged to 0.03 eV/Å on DFT's own forces, and each saddle's DFT curvature along its path is negative or nearly zero, unless a doubt says otherwise. Forces had an SCF tolerance of 1e-6 eV an atom, which is looser than the default. Each energy had the default, and the program's search for lower electronic states.", "rev-vdW-DF2": "Converged in the same way in the same cell, with a cutoff of 420 eV. Its points began at r²SCAN+rVV10's, and it had no search of its own for other sites or paths.", "PBEsol": "Converged in the same way in the same cell, with a cutoff of 420 eV. Its points began at r²SCAN+rVV10's, and it had no search of its own for other sites or paths.", "HSE06+D3(BJ)": "Single points on r²SCAN+rVV10's structures, at 420 eV, with the search for lower electronic states. D3 has its published weights, under which its coefficients can jump along a path, so the barriers are HSE06's without it. Only each route's highest saddle was repeated.", "search": "The learned potential PET-MAD-S v1.6.0 and then PET-OMat-S v1.0.0, corrected to this case's 13 r²SCAN+rVV10 points, proposed the structures. From 17 unlike places it found 0 sites and traced 0 paths between sites. Exchange with the surface's atoms isn't covered. Every energy here is DFT's, but which sites a saddle joins, and the stability of each point in other directions, rest on that corrected potential. Routes that stop at a minimum beneath the surface weren't sought.", "left_out": "The energies have no zero-point or thermal part, and no spin–orbit coupling. The cell is neutral, and the surface has no defects but those named."}, "known_errors": ["Against 87 measured barriers on flat faces, mostly of metals, r²SCAN+rVV10's median error is 26% (0.08 eV), more often too high than too low, which misses our mark of 20%. Between cases that share an adatom or a substrate and differ by over 0.1 eV, it has the right order in 169 of 186 pairs, with a mean error of 47% of the mean difference. The measurements have errors too, and those of different laboratories sometimes differ severalfold. Only 9 of them aren't on metals (Ge(001), Si(001), TiO2(110), graphene), and there the median error is 31% (0.09 eV), or 26% in PBEsol.", "Against 26 measured adsorption energies of metal atoms, nearly all on metals, r²SCAN+rVV10's median error is 26% (0.53 eV; always guessing the measured median gives 15%), and it binds too strongly in 21. That misses our mark of 10%.", "A harder search from other starts, begun on another potential, was made for 19 random cases of this sort (4 slower ones, on the less symmetric faces above all, had not ended, and may do worse). It changed 1 of 18 barriers by over 0.03 eV (+0.12 eV), and 3 more had a value in only one of the searches. Rearranged structures are only met by chance, and it met one over 0.1 eV below the usual search's lowest in 4 of those cases. In one its lowest site was 0.1 eV (3%) lower.", "Thicker or wider slabs of this sort weren't tried with an adatom."], "meanings": "An adsorption energy is from the clean slab and the free atom, and is negative where the atom binds. A barrier for hopping is the highest saddle on the lowest route that was found from the adatom's lowest site to a copy of it, less that site's energy. A structure counts as rearranged, and not as a site, if an atom of the slab has left its place, or if the adatom lies over 2 Å below where it would touch the slab from above (by covalent radii).", "energies_eV": {"adsorption energy in the rearranged structure": {"r²SCAN+rVV10": -4.55, "rev-vdW-DF2": -5.074, "PBEsol": -5.558, "HSE06+D3(BJ)": -3.862}}, "not_found": ["r²SCAN+rVV10 has no barrier for hopping in the easiest direction, as the starts that were followed sank or reacted on the learned potential. That is no proof that DFT has no site on the surface."], "agreement_between_methods": ["They agree on the sign of each energy that more than one of them gives."], "sites_and_saddles_in_r²SCAN+rVV10": {"rearranged structure": {"nearest_neighbours_A": "1 P at 2.14, 1 P at 2.28, 1 P at 2.42, 1 In at 2.68, 1 In at 2.85", "height_over_the_clean_slab's_outermost_atom_A": -0.47, "most_displaced_atom_of_the_slab": "P, by 2.92 Å, with its neighbours 1 Re at 2.14 Å", "adatom's_Bader_charge_e": 0.11, "adatom's_Hirshfeld_moment_muB": 0.35, "cell's_moment_muB": 1.0, "highest_filled_and_lowest_empty_level_at_the_sampled_k_points_from_the_vacuum_eV": {"r²SCAN+rVV10": [-4.78, -4.28], "HSE06+D3(BJ)": [-4.87, -4.06]}, "atoms_around_the_adatom_A": "Re 0.00 0.00 0.00; P 0.86 0.92 1.72; P -2.11 -0.72 0.45; P -0.02 1.50 -1.91; In 1.28 -2.36 -0.08; In 2.12 -0.03 -1.91; In -2.14 0.00 -2.05; In 0.14 3.09 0.17"}}, "clean_surface": {"band_edges_on_a_Γ_centred_2x2_mesh_from_the_vacuum_eV": {"r²SCAN+rVV10": [-5.41, -4.07], "HSE06+D3(BJ)": [-5.6, -3.91]}, "the_same_at_the_k_points_of_the_adatom's_runs,_which_can_miss_the_edges": {"r²SCAN+rVV10": [-5.66, -3.79], "HSE06+D3(BJ)": [-5.86, -3.61]}}, "free_atom": {"moment_muB": {"r²SCAN+rVV10": 5.0, "rev-vdW-DF2": 5.0, "PBEsol": 5.0, "HSE06+D3(BJ)": 5.0}}, "run_times": ["r²SCAN+rVV10 relaxation of a clean slab (60 atoms): 77 s on 16 vCPUs (AMD EPYC).", "search for sites and paths on the learned potential PET-MAD-S v1.6.0 (61 atoms): 247 s on 8 vCPUs (Intel Xeon).", "r²SCAN+rVV10 single points that steer the search in the DFT code, 5 runs (61 atoms): 14 to 24 s each on one H100.", "search for sites and paths on the learned potential PET-OMat-S v1.0.0, corrected to the DFT points so far, 3 runs (61 atoms): 38 to 412 s each on 8 vCPUs (Intel Xeon).", "r²SCAN+rVV10 points that settle a minimum, and its search for lower states, in the DFT code (61 atoms): 58 s on one H100.", "r²SCAN+rVV10 single point of a clean slab, with the search for lower states, in the DFT code (60 atoms): 274 s on 16 vCPUs (Intel Xeon).", "r²SCAN+rVV10 states of a free atom in the DFT code (1 atoms): 34 s on 8 vCPUs (AMD EPYC).", "r²SCAN+rVV10 single point of a clean slab, for its band edges, in the DFT code (60 atoms): 9 s on one H200.", "rev-vdW-DF2 relaxation of a clean slab, 2 runs (60 atoms): 17 to 62 s each on 16 vCPUs (AMD EPYC).", "rev-vdW-DF2 single point of a clean slab, with the search for lower states, in the DFT code (60 atoms): 73 s on 16 vCPUs (AMD EPYC).", "rev-vdW-DF2 states of a free atom in the DFT code (1 atoms): 17 s on 8 vCPUs (AMD EPYC).", "rev-vdW-DF2 points that settle a minimum, and its search for lower states, in the DFT code (61 atoms): 44 s on one H100.", "PBEsol relaxation of a clean slab, 2 runs (60 atoms): 11 to 44 s each on 16 vCPUs (AMD EPYC).", "PBEsol single point of a clean slab, with the search for lower states, in the DFT code (60 atoms): 38 s on 16 vCPUs (AMD EPYC).", "PBEsol states of a free atom in the DFT code (1 atoms): 11 s on 8 vCPUs (AMD EPYC).", "PBEsol points that settle a minimum, and its search for lower states, in the DFT code (61 atoms): 26 s on one H100.", "HSE06+D3(BJ) single point of a clean slab, with the search for lower states, in the DFT code (60 atoms): 29 s on one H200.", "HSE06+D3(BJ) states of a free atom in the DFT code (1 atoms): 40 s on 8 vCPUs (AMD EPYC 9755).", "HSE06+D3(BJ) single point of a clean slab, for its band edges, in the DFT code (60 atoms): 9 s on one H200.", "HSE06+D3(BJ) single points, with the search for lower states, in the DFT code (61 atoms): 41 s on one H100."]}